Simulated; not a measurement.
{"property": "hyperfine couplings of a paramagnetic defect, as ESR and ENDOR would see them", "host": "wurtzite ZnO", "formula": "ZnO", "defect": "an interstitial N", "symbol": "N_i", "charge": 0, "spin_S": "1/2", "method": "Every coupling is calculated by DFT, and not measured, in the plane-wave PAW program VASP 6.6.1 (a patched build), with the tensors as in Szász, Hornos, Marsman and Gali (Phys. Rev. B 88, 075202). Each is under its method's name: the screened hybrid HSE06; DD-PBE0, an unscreened hybrid with a share of 1/ε∞ = 0.229 of exact exchange (with ε∞ from r²SCAN in our DFT code); the meta-GGA r²SCAN; or the GGA PBEsol. With less exact exchange a trapped carrier tends to spread further. The cell has 140 sites, on r²SCAN's lattice from our DFT code, with one mean-value k-point, a cutoff of 400 eV and the PAW files N, O and Zn_GW. The starting structure and the spin came from an earlier search over sites, shapes and spins, in r²SCAN and HSE06 in our DFT code. HSE06 relaxed it at that spin, aiming at forces under 0.05 eV/Å. Each method was then made self-consistent at that one structure and spin, from HSE06's orbitals. To show the one k-point's error, which is probably smaller in the hybrids, PBEsol was also run on a 2×2×2 Monkhorst–Pack mesh. The contact term includes VASP's perturbative term for the core's polarisation at N and O, which VASP finds with a GGA's potential in every method. It leaves out the frozen core's polarisation at Zn. The calculation is scalar-relativistic, with no spin–orbit coupling, and so has no g shift and no orbital term. It has no vibrations either. Nuclear spins, moments and abundances are from EasySpin's table, after Stone (IAEA INDC(NDS)-0658 and 0650). For Zn the quadrupole moment is from Stone's later table (INDC(NDS)-0833).", "lab_check": "For nuclei other than transition-metal guests' own, the method passed its check against 73 measured couplings of 45 centres: HSE06's median error in a coupling's size was 7%, with 65 within 30%. DD-PBE0's was 7%, r²SCAN's 10% and PBEsol's 19%. HSE06's median error in 16 measured quadrupole couplings' sizes was 8%, and 58 of 71 centres had the point group of their source's model. Signs weren't checked, and many of the measured values were read from abstracts or from others' tables. Another 8 measured centres have no finished calculation.", "known_error": "In tests in HSE06 on a few centres, the largest coupling of the atom with the most spin changed by up to 7% in a cell twice as large (5 centres, in SiC, AlN, Si₃N₄ and HfO₂), by up to 3% with a higher cutoff and finer grids (9 centres), and by under 1% when relaxed further (10). In the first two of those tests, weaker couplings changed by up to 11% and 6%. All of those were at the Γ point. For five more centres in smaller cells of InGaZnO₄, In₂O₃ and ZnO, three of them at a mean-value point, the higher cutoff and finer grids changed none by over 4%. In narrower gaps the spin reaches further, and the errors are larger: for Se⁺ in Si, in PBEsol, 512 sites on a mesh changed the nearest Si's coupling by about 20%, and a weaker one by over a factor of two. Each PAW file was tested on a few small radicals or free ions, against all-electron X2C in PySCF in the same functional, with the coupling's operator by our own code. Each isotope below has VASP's error in a for the worst test with s-like spin, and for the worst with pure p or d spin, whose a comes from polarisation alone, where there was such a test. Those errors are percentages of the all-electron HSE06 value, and a positive one lies on the side away from zero. With p or d spin, much of r²SCAN's and PBEsol's difference from HSE06 in a is this error in the core's treatment, so b and the atoms' spins compare the functionals more fairly. The field gradients weren't tested in that way. Quadrupole couplings of B, Zn, Ga, Ge and In may be somewhat off. Searching 47 defects again, with three times the random moves, found a state that was over 0.1 eV lower at 5 of their 154 stable charges (3%), all in oxides.", "definitions": "Couplings are for H = S·A·I, with the state's whole spin S, and include the sign of the isotope's magnetic moment. The isotropic part a is the contact term. The axial part b is half of the dipolar principal value of largest size, so an axial tensor has a + 2b along its axis and a − b across it. At g = 2, 28.0 MHz splits a line by 1 mT. Vzz is the electric field gradient's principal value of largest size, and η is |Vxx − Vyy|/|Vzz|. In the methods other than HSE06, b and Vzz are from the principal values whose axes lie nearest to HSE06's. An atom's spin is the net spin, in electrons, of all the space that is nearer to it than to any other atom, so a vacancy's is shared among its neighbours. The parts by angular momentum are those within its PAW sphere, which misses much of a diffuse orbital and can take in some of a neighbour's. Places are in Å from the defect's middle. They and the axes are in the Cartesian frame of the primitive cell below. A small v is a vacancy.", "structure_in_HSE06": {"in_words": "One N lies 0.55 Å from a 4-fold site of O, with 1 O at 1.36 Å and 2 Zn at 1.93 to 1.94 Å. Of the host's other atoms, these have drawn apart: Zn–O from 1.97 to 2.71 Å and Zn–O from 1.98 to 2.84 Å.", "atoms_as_element_x_y_z_spin": ["N 0.00 0.00 0.00 0.75", "O 0.00 1.03 0.89 0.17", "Zn 0.00 -1.69 0.94 0.00", "Zn 0.00 0.44 -1.89 0.01", "Zn 1.87 1.61 1.07 0.01", "Zn -1.88 1.61 1.07 0.01"]}, "spin_on_all_atoms_by_element": {"HSE06": {"N": 0.75, "O": 0.21, "Zn": 0.04}, "DD-PBE0": {"N": 0.74, "O": 0.21, "Zn": 0.04}, "r²SCAN": {"N": 0.73, "O": 0.22, "Zn": 0.05}, "PBEsol": {"N": 0.67, "O": 0.25, "Zn": 0.08}, "PBEsol on the mesh": {"N": 0.68, "O": 0.25, "Zn": 0.07}}, "isotopes": {"¹⁴N": {"I": "1", "γ/2π_MHz/T": 3.078, "Q_barn": 0.02044, "natural_abundance_percent": 99.632, "tests_on_radicals": {"with s-like spin": {"all_electron_a_in_HSE06_MHz": 127, "VASP's_error_percent": {"HSE06": 2, "r²SCAN": 13, "PBEsol": 5}}, "with pure p spin": {"all_electron_a_in_HSE06_MHz": 26.2, "VASP's_error_percent": {"HSE06": 6, "r²SCAN": 67, "PBEsol": 22}}, "VASP's_error_in_b_in_HSE06_percent": 3}}, "¹⁷O": {"I": "5/2", "γ/2π_MHz/T": -5.774, "Q_barn": -0.0256, "natural_abundance_percent": 0.038, "tests_on_radicals": {"with s-like spin": {"all_electron_a_in_HSE06_MHz": -275, "VASP's_error_percent": {"HSE06": 3, "r²SCAN": 15, "PBEsol": 6}}, "with pure p spin": {"all_electron_a_in_HSE06_MHz": -58.8, "VASP's_error_percent": {"HSE06": 5, "r²SCAN": 69, "PBEsol": 19}}, "VASP's_error_in_b_in_HSE06_percent": 2}}, "⁶⁷Zn": {"I": "5/2", "γ/2π_MHz/T": 2.669, "Q_barn": 0.122, "natural_abundance_percent": 4.1, "tests_on_radicals": {"with s-like spin": {"all_electron_a_in_HSE06_MHz": 577, "VASP's_error_percent": {"HSE06": -2, "r²SCAN": -1, "PBEsol": 0}}, "VASP's_error_in_b_in_HSE06_percent": 3}}}, "about_the_shells": "No symmetry was imposed on the runs. The approximate point group has those of the crystal's operations that keep the nearby atoms within 0.07 Å (0.2 Å in a flexible network, if its bonds match), and the main spins and their couplings within 15%, in HSE06 or on a mesh if one was run. Spins and tensors are averaged over it, since the supercell and its k-point often have less symmetry than the defect. Where they split like nuclei by more than that, the group found is too low. A shell is the nuclei of one element that lie about as far from the defect's middle and whose principal values match within about 5% of the largest, by symmetry or by chance. Its values are their mean, and its place, neighbours and axis are those of one of them. Only the defect's own atoms, those with the most spin and the most strongly coupled are given, and none that lies nearly as close to the defect's image in the next cell. The values are for one frozen structure, whose spin can be gathered on fewer atoms than ESR finds. A real centre that hops or tunnels between like distortions shows their average, and one on another of the host's sites may differ.", "approximate_point_group": "Cs", "shells": [{"nucleus": "¹⁴N", "count": 1, "role": "the defect's own and the one with the most spin in HSE06", "place_Å": "0.00 0.00 0.00", "neighbours": "1 O at 1.36 Å and 2 Zn at 1.93 to 1.94 Å", "spin_on_each_atom": {"HSE06": 0.747, "DD-PBE0": 0.743, "r²SCAN": 0.73, "PBEsol": 0.673, "PBEsol on the mesh": 0.676}, "spin_in_its_sphere_in_HSE06": {"s": 0.02, "p": 0.493}, "isotropic_a_MHz": {"HSE06": 31.6, "DD-PBE0": 30.5, "r²SCAN": 56.3, "PBEsol": 20.5, "PBEsol on the mesh": 20.5}, "core's_part_of_a_in_HSE06_MHz": -38.4, "axial_b_MHz": {"HSE06": 38.3, "DD-PBE0": 38.2, "r²SCAN": 38.3, "PBEsol": 33.8, "PBEsol on the mesh": 33.8}, "principal_values_in_HSE06_MHz": [108, -7.98, -5.41], "axis_of_b_in_HSE06": "1.00 0.00 0.00", "quadrupole_coupling_eQVzz/h_MHz": {"HSE06": -5.91, "DD-PBE0": -5.87, "r²SCAN": -5.74, "PBEsol": -5.11, "PBEsol on the mesh": -5.08}, "η_in_HSE06": 0.56}, {"nucleus": "¹⁷O", "count": 1, "place_Å": "0.00 1.03 0.89", "from_the_nearest_atom_with_the_most_spin_Å": 1.36, "neighbours": "1 N at 1.36 Å and 2 Zn at 1.97 Å", "spin_on_each_atom": {"HSE06": 0.173, "DD-PBE0": 0.174, "r²SCAN": 0.174, "PBEsol": 0.187, "PBEsol on the mesh": 0.189}, "spin_in_its_sphere_in_HSE06": {"s": 0.003, "p": 0.145}, "isotropic_a_MHz": {"HSE06": -20.0, "DD-PBE0": -19.1, "r²SCAN": -35.7, "PBEsol": -11.1, "PBEsol on the mesh": -11.3}, "core's_part_of_a_in_HSE06_MHz": 26.4, "axial_b_MHz": {"HSE06": -34.3, "DD-PBE0": -34.4, "r²SCAN": -33.8, "PBEsol": -34.7, "PBEsol on the mesh": -34.5}, "principal_values_in_HSE06_MHz": [-88.7, 15.6, 13.0], "axis_of_b_in_HSE06": "1.00 0.00 0.00", "quadrupole_coupling_eQVzz/h_MHz": {"HSE06": 11.9, "DD-PBE0": 11.9, "r²SCAN": 11.7, "PBEsol": 11.5, "PBEsol on the mesh": 11.4}, "η_in_HSE06": 0.86}, {"nucleus": "⁶⁷Zn", "count": 1, "place_Å": "0.00 0.44 -1.89", "from_the_nearest_atom_with_the_most_spin_Å": 1.94, "neighbours": "1 N at 1.94 Å and 3 O at 1.97 to 1.99 Å", "spin_on_each_atom": {"HSE06": 0.01, "DD-PBE0": 0.01, "r²SCAN": 0.012, "PBEsol": 0.018, "PBEsol on the mesh": 0.018}, "spin_in_its_sphere_in_HSE06": {"s": -0.006, "p": -0.005, "d": 0.015}, "isotropic_a_MHz": {"HSE06": -26.9, "DD-PBE0": -26.5, "r²SCAN": -31.0, "PBEsol": -26.1, "PBEsol on the mesh": -26.7}, "axial_b_MHz": {"HSE06": -1.72, "DD-PBE0": -1.77, "r²SCAN": -2.1, "PBEsol": -2.46, "PBEsol on the mesh": -2.52}, "principal_values_in_HSE06_MHz": [-30.3, -26.0, -24.3], "axis_of_b_in_HSE06": "0.00 0.86 0.51", "quadrupole_coupling_eQVzz/h_MHz": {"HSE06": -10.6, "DD-PBE0": -10.5, "r²SCAN": -9.94, "PBEsol": -9.37, "PBEsol on the mesh": -9.14}, "η_in_HSE06": 0.31}, {"nucleus": "⁶⁷Zn", "count": 1, "place_Å": "0.00 -1.69 0.94", "from_the_nearest_atom_with_the_most_spin_Å": 1.93, "neighbours": "1 N at 1.93 Å and 3 O at 1.96 to 1.97 Å", "spin_on_each_atom": {"HSE06": 0.004, "DD-PBE0": 0.005, "r²SCAN": 0.005, "PBEsol": 0.011, "PBEsol on the mesh": 0.011}, "spin_in_its_sphere_in_HSE06": {"s": -0.006, "p": -0.005, "d": 0.011}, "isotropic_a_MHz": {"HSE06": -26.1, "DD-PBE0": -25.8, "r²SCAN": -29.3, "PBEsol": -24.5, "PBEsol on the mesh": -23.3}, "axial_b_MHz": {"HSE06": -1.16, "DD-PBE0": -1.2, "r²SCAN": -1.41, "PBEsol": -1.66, "PBEsol on the mesh": -1.72}, "principal_values_in_HSE06_MHz": [-28.4, -25.7, -24.2], "axis_of_b_in_HSE06": "0.00 0.21 0.98", "quadrupole_coupling_eQVzz/h_MHz": {"HSE06": -9.36, "DD-PBE0": -9.36, "r²SCAN": -9.21, "PBEsol": -8.9, "PBEsol on the mesh": -8.86}, "η_in_HSE06": 0.66}, {"nucleus": "⁶⁷Zn", "count": 2, "place_Å": "-1.88 1.61 1.07", "from_the_nearest_atom_with_the_most_spin_Å": 2.69, "neighbours": "4 O at 1.93 to 1.97 Å", "spin_on_each_atom": {"HSE06": 0.011, "DD-PBE0": 0.012, "r²SCAN": 0.014, "PBEsol": 0.019, "PBEsol on the mesh": 0.019}, "spin_in_its_sphere_in_HSE06": {"s": 0.003, "p": 0.005, "d": 0.007}, "isotropic_a_MHz": {"HSE06": 11.3, "DD-PBE0": 11.7, "r²SCAN": 13.8, "PBEsol": 15.8, "PBEsol on the mesh": 16.0}, "axial_b_MHz": {"HSE06": 2.12, "DD-PBE0": 2.17, "r²SCAN": 2.41, "PBEsol": 2.95, "PBEsol on the mesh": 2.94}, "principal_values_in_HSE06_MHz": [15.5, 9.35, 8.93], "axis_of_b_in_HSE06": "0.98 -0.20 0.00", "quadrupole_coupling_eQVzz/h_MHz": {"HSE06": 21.2, "DD-PBE0": 21.3, "r²SCAN": 21.0, "PBEsol": 21.7, "PBEsol on the mesh": 21.7}, "η_in_HSE06": 0.07}, {"nucleus": "¹⁷O", "count": 2, "place_Å": "1.68 -2.46 0.27", "from_the_nearest_atom_with_the_most_spin_Å": 2.99, "neighbours": "4 Zn at 1.95 to 1.98 Å", "spin_on_each_atom": {"HSE06": 0.007, "DD-PBE0": 0.007, "r²SCAN": 0.008, "PBEsol": 0.01, "PBEsol on the mesh": 0.01}, "spin_in_its_sphere_in_HSE06": {"s": 0.001, "p": 0.005}, "isotropic_a_MHz": {"HSE06": -5.1, "DD-PBE0": -5.22, "r²SCAN": -5.61, "PBEsol": -6.7, "PBEsol on the mesh": -6.83}, "core's_part_of_a_in_HSE06_MHz": 0.81, "axial_b_MHz": {"HSE06": -1.4, "DD-PBE0": -1.42, "r²SCAN": -1.57, "PBEsol": -1.67, "PBEsol on the mesh": -1.76}, "principal_values_in_HSE06_MHz": [-7.91, -3.77, -3.62], "axis_of_b_in_HSE06": "-0.42 0.91 -0.02", "quadrupole_coupling_eQVzz/h_MHz": {"HSE06": 1.15, "DD-PBE0": 1.16, "r²SCAN": 1.15, "PBEsol": 1.13, "PBEsol on the mesh": 1.1}, "η_in_HSE06": 0.57}, {"nucleus": "¹⁷O", "count": 2, "place_Å": "-1.70 1.45 3.01", "from_the_nearest_atom_with_the_most_spin_Å": 3.75, "neighbours": "4 Zn at 1.95 to 1.99 Å", "spin_on_each_atom": {"HSE06": 0.005, "DD-PBE0": 0.005, "r²SCAN": 0.006, "PBEsol": 0.009, "PBEsol on the mesh": 0.009}, "spin_in_its_sphere_in_HSE06": {"p": 0.004}, "isotropic_a_MHz": {"HSE06": -3.44, "DD-PBE0": -3.48, "r²SCAN": -4.19, "PBEsol": -4.56, "PBEsol on the mesh": -3.91}, "core's_part_of_a_in_HSE06_MHz": 0.64, "axial_b_MHz": {"HSE06": -1.01, "DD-PBE0": -1.03, "r²SCAN": -1.15, "PBEsol": -1.54, "PBEsol on the mesh": -1.56}, "principal_values_in_HSE06_MHz": [-5.47, -2.46, -2.4], "axis_of_b_in_HSE06": "-0.38 0.05 0.92", "quadrupole_coupling_eQVzz/h_MHz": {"HSE06": 1.28, "DD-PBE0": 1.28, "r²SCAN": 1.26, "PBEsol": 1.18, "PBEsol on the mesh": 1.17}, "η_in_HSE06": 0.22}, {"nucleus": "¹⁷O", "count": 2, "place_Å": "-1.63 1.43 -2.37", "from_the_nearest_atom_with_the_most_spin_Å": 3.21, "neighbours": "4 Zn at 1.96 to 1.97 Å", "spin_on_each_atom": {"HSE06": 0.004, "DD-PBE0": 0.004, "r²SCAN": 0.004, "PBEsol": 0.005, "PBEsol on the mesh": 0.005}, "spin_in_its_sphere_in_HSE06": {"p": 0.003}, "isotropic_a_MHz": {"HSE06": -2.25, "DD-PBE0": -2.33, "r²SCAN": -2.38, "PBEsol": -2.66, "PBEsol on the mesh": -2.0}, "core's_part_of_a_in_HSE06_MHz": 0.51, "axial_b_MHz": {"HSE06": -0.91, "DD-PBE0": -0.92, "r²SCAN": -1.04, "PBEsol": -1.13, "PBEsol on the mesh": -1.19}, "principal_values_in_HSE06_MHz": [-4.06, -1.42, -1.26], "axis_of_b_in_HSE06": "-0.46 0.69 -0.56", "quadrupole_coupling_eQVzz/h_MHz": {"HSE06": 0.7, "DD-PBE0": 0.7, "r²SCAN": 0.69, "PBEsol": 0.7, "PBEsol on the mesh": 0.7}, "η_in_HSE06": 0.93}], "agreement_between_methods": {"about": "Each is against HSE06. The overlap is 1 − Σ|s − s′|/Σ(|s| + |s′|) over all atoms, and is 1 where their spins are the same. The counts and the mean are over the shells above that have a principal value of 5 MHz or more in HSE06, and the mean is of the changes' sizes, in the principal value whose axis lies nearest to that of HSE06's largest. DD-PBE0 has nearly HSE06's share of exact exchange in this host, so their agreement is little test.", "DD-PBE0": {"overlap_of_the_atoms'_spins": 1.0, "shells_with_the_same_sign_of_a": "7 of 7", "same_strongest_shell": true, "mean_change_in_the_largest_principal_value_percent": 1}, "r²SCAN": {"overlap_of_the_atoms'_spins": 0.98, "shells_with_the_same_sign_of_a": "7 of 7", "same_strongest_shell": true, "mean_change_in_the_largest_principal_value_percent": 17}, "PBEsol": {"overlap_of_the_atoms'_spins": 0.92, "shells_with_the_same_sign_of_a": "7 of 7", "same_strongest_shell": true, "mean_change_in_the_largest_principal_value_percent": 20}}, "host_crystal": {"space_group": "P6_3mc", "primitive_cell_Å": ["3.2354 0.0000 0.0000", "-1.6177 2.8020 0.0000", "0.0000 0.0000 5.2115"], "supercell_matrix": [[2, 4, -1], [1, -3, -1], [-4, -3, -1]], "nearest_image_Å": 12.4}, "run_times": ["a rough start in PBEsol or PBEsol+U, an HSE06 relaxation, and the couplings in HSE06 and then in the three other methods, and in PBEsol on a mesh, in VASP (141 atoms): 13,222 s on 32 vCPUs (AMD EPYC)."]}